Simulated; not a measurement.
{"formula": "KAl2Br7", "space_group": "P2_1/c", "property": "surface energy and band edges", "of": {"face": "(1 0 -1)", "termination": "half a plane of Br, with Br at 1.48 Å, half a plane of Br at 1.81 Å and AlBr at 1.93 Å beneath it as cut"}, "method": {"name": "r²SCAN+rVV10 on a slab, with HSE06 for the band edges that are marked so", "program": "dft", "known_error": "In our tests on ten faces, ionisation energies were on average 0.4 eV off in HSE06 and 0.8 in r²SCAN, and up to 1.1 and 1.7 too low (MgO), and seven faces' affinities 0.3 and 0.4 eV off on average, and up to 0.9 and 1.2; the surface energy is untested."}, "notes": ["The band edges are the crystal's own, and leave out the face's states in the gap.", "The cut isn't flat, but goes round some atoms.", "The cut breaks 6.2 K–Br (3.38 to 3.65 Å) bonds per nm², for the two new faces together.", "The slab is bare and stoichiometric. A learned potential (PET-OMat) chose its cut and starting positions, from which r²SCAN+rVV10 relaxed it, with its middle held. A reconstruction may have been missed.", "The remaining notes are on the crystal's structure and ground state.", "The gap of a halide in r²SCAN+rVV10 is typically 25 to 35% too narrow, by our tests."], "values": {"surface_energy_J_per_m2": 0.14, "ionisation_energy_eV": 7.62, "electron_affinity_eV": 2.84, "ionisation_energy_hse06_eV": 8.11, "electron_affinity_hse06_eV": 2.73, "gap_at_face_eV": 4.55, "filled_surface_states_above_valence_top_eV": 0.22, "tensile_surface_stress_averaged_over_directions_N_per_m": 0.2, "outer_atoms_move_out_from_slab_middle_A": {"Br": -0.05}}, "structure": {"cell": {"a": 10.467, "b": 10.592, "c": 14.295, "beta": 123.27}, "sites": [["K", "4e", 0.1076, 0.1097, 0.3768], ["Al", "4e", 0.172, 0.7135, 0.4562], ["Al", "4e", 0.3951, 0.2083, 0.7938], ["Br", "4e", 0.0337, 0.0811, 0.1225], ["Br", "4e", 0.158, 0.6267, 0.0588], ["Br", "4e", 0.2138, 0.7114, 0.8257], ["Br", "4e", 0.2054, 0.0992, 0.7937], ["Br", "4e", 0.3764, 0.2194, 0.6276], ["Br", "4e", 0.38, 0.5769, 0.5873], ["Br", "4e", 0.4371, 0.1023, 0.3812]], "relaxed_in": "r²SCAN+rVV10", "starting_structure": "a measured one from the Crystallography Open Database", "slab": {"atoms": 120, "thickness_A": 30.7, "surface_cell": {"a": 10.59, "b": 12.24, "gamma": 90.0}}}, "ground_state": {"method": "r²SCAN+rVV10", "program": "dft", "energy_above_hull_meV_per_atom": 11, "magnetic_order": "none"}, "run_times": {"this_property": ["The learned potential PET-OMat, first guess at the structure, which DFT may not use (40 atoms): 9 s on 4 vCPUs (Intel Xeon).", "The learned potential PET-OMat, screening and relaxations of candidate slabs, 4 runs: from 96 s (at most 128 atoms, 1 face) to 14 min (at most 128 atoms, 13 faces) on 16 vCPUs (AMD EPYC), summing to 22 min.", "r²SCAN+rVV10 relaxation in a fixed cell, 8 runs (4 k-points, cell with vacuum): from 30 s (40 atoms, 5 steps) to 3.3 min (120 atoms, 10 steps) on 16 vCPUs, summing to 9.8 min.", "r²SCAN+rVV10 single point, 15 runs: from 12 s (40 atoms, 12 k-points) to 80 s (120 atoms, 4 k-points, cell with vacuum) on 16 vCPUs (AMD EPYC), summing to 6.7 min.", "r²SCAN+rVV10 single point with band energies, 5 runs: from 11 s (40 atoms, 6 k-points, bands at 1 k-point) to 2.3 min (120 atoms, 4 k-points, bands at 14 k-points, cell with vacuum) on 16 vCPUs (AMD EPYC), summing to 7.7 min.", "HSE06 single point (40 atoms, 4 k-points): 19 s on 32 vCPUs (AMD EPYC).", "HSE06 single point, 4 runs (cell with vacuum): from 42 s (40 atoms, 2 k-points) to 2.3 min (80 atoms, 2 k-points) on 16 vCPUs (AMD EPYC), summing to 6.0 min.", "Together these used 14 vCPU-hours.", "These runs were for 4 cuts of its faces together."]}}